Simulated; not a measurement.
{"film": "amorphous InGaZnO₄", "defect": "an oxygen vacancy", "method": "Plane-wave PAW DFT in VASP 6.6.1, with the potentials In_d, Ga_d_GW, Zn, O and H, at 450 eV, in a periodic amorphous cell of about 72 metal atoms, made self-consistent at the one k-point (¼, ¼, ¼). Each run begins with a rough one in PBEsol, which in a charged cell gives a BRMIX warning, as it starts from neutral atoms. Every run is a single point at a structure that r²SCAN relaxed in our DFT code, in a cell that a learned potential had quenched. A defect's structure is a minimum from a search about one site. It needn't be the lowest there, nor its charge the stable one. The cell has one defect for about 100 O, and a uniform background cancels any charge. Its O are matched to the perfect film's by the least movement, which also names any vacant site, and a distance from the defect is from the nearest of that site and its H. r²SCAN and LAK are meta-GGAs, and HSE06 is a screened hybrid. A hyperfine coupling, as ESR or ENDOR sees it, is between the cell's one unpaired electron and a nucleus, with the atoms at rest, scalar relativity and no spin–orbit coupling. It has an isotropic (Fermi contact) part and a dipolar one, and its principal values include both. The core's polarisation is included for O, and left out for the metals. The nuclear g-factors are 5.586 for ¹H, −0.758 for ¹⁷O, 1.231 for ¹¹⁵In, 1.344 for ⁶⁹Ga and 0.350 for ⁶⁷Zn, from PySCF's table. An atom's spin is that within its own sphere, so the atoms' spins add up to less than one, and H's small sphere holds only about 37% of a neutral H atom's. The spread is the share of the atoms over which the spin lies, by the participation ratio of their spins' sizes. The pattern's standard deviation is that in field of all the ESR lines together, resolved splittings included, from the couplings of all the cell's In, Ga and H, taken as those isotopes, over all directions, at a g of 2 and in a much greater field. It isn't one line's width, and where one nucleus gives most of it, ESR may see separate lines. In, Ga and Zn count as bonded to O within 2.65, 2.35 and 2.5 Å, and to H within 2.45, 2.2 and 2.25, and H to O within 1.3.", "film's_making": "The film is modelled by 8 cubic, periodic and stoichiometric cells of 168 atoms, with no surface and no hydrogen of their own. A learned potential cooled each from a melt, at 10 K/ps from 1,900 to 700 K, at no pressure. r²SCAN relaxed the cells to zero pressure, though a cube keeps a shear stress of about 1 GPa, and aged them: it put a vacancy (neutral, and +2) or a proton at each O, or a hydride beside each metal atom, relaxed, undid that and relaxed again, and kept any form that was over 0.04 eV lower with no O–O or metal–metal bond. A wider search can still find lower ones. A sputtered or ALD film isn't made so, and its structure may differ.", "known_errors": "Such a form is almost never the stable one, and many sites have none. Of about 2,100, 99% lay over the mean of the two neighbouring charges in HSE06, and a neutral H atom by 1.7 to 3.2 eV. In eight small radicals in r²SCAN, each element's largest principal values were on average within 3% of those of PySCF with all electrons. In another, whose spin lies in a p orbital of O, r²SCAN's isotropic part there was 50% too large, and HSE06's 4%. At a Zn with spin in its d shell, the core's term that is left out can exceed the isotropic coupling. In six defects' cells in r²SCAN, four k-points moved the largest isotropic coupling by at most 3%, though in three the gap closed, so a larger cell, which wasn't tried, might not hold the electron so. LAK's and HSE06's values are at r²SCAN's structure, and would differ at their own. No second code has repeated a film.", "lab_check": "Against the largest principal values at ten nuclei, of interstitial Zn in ZnSe, H in CaF₂, muonium in MgO and the radicals ZnH, GaO and InO, HSE06's median miss was 5%, with eight within 30%, which passes our bars of 15% and three quarters. r²SCAN's was 5%, and LAK's 6%. But the only Ga and In among them, in GaO and InO, were 46 and 68% too small in HSE06, 30 and 44% in r²SCAN, and 10 and 12% in LAK. We found no measured coupling of a vacancy, or in a film.", "series": "Hyperfine couplings: oxygen vacancies in amorphous InGaZnO₄", "cell": {"name": "cell 8, site 93", "atoms_with_no_defect": "In24 Ga24 Zn24 O96", "side_Å": 12.92, "film's_density_g/cm³": 5.84}, "charge": "+1", "metals_about_the_vacant_site_in_the_perfect_film": "In3Ga", "atoms_within_4_Å_of_the_defect_or_described_below,_by_their_numbers_in_this_cell,_xyz_in_Å": "the vacant site: 0.00 0.00 0.00; O 75: 1.37 -0.51 0.55; In 14: -1.87 -0.03 -0.70; In 0: -0.05 -1.95 0.88; In 1: 2.07 -0.01 -1.29; Ga 30: -0.27 1.88 1.54; O 166: 0.60 2.44 -0.02; O 155: -1.96 1.42 0.97; Ga 35: -0.02 2.32 -1.78; O 131: -1.83 1.87 -1.72; O 136: 1.04 1.20 -2.73; O 101: -1.65 -1.51 2.25; O 156: 1.10 -1.58 -2.59; O 105: 0.04 0.96 3.12; O 81: -0.70 -3.12 -0.82; Zn 70: 2.79 -0.96 1.87; O 108: -2.08 -0.94 -2.70; O 94: 1.39 -2.45 2.47; O 72: -3.62 -1.06 -0.32; O 98: 3.58 1.38 -0.96; In 21: -3.70 1.89 2.17; In 10: -2.61 -0.82 -5.00", "electrons": "one more than O²⁻, OH⁻, H⁻ and H₂ need", "spin's_spread": {"r²SCAN": 0.041, "LAK": 0.039, "HSE06": 0.034}, "atom_with_the_most_spin_in_its_sphere": {"r²SCAN": "In 14", "LAK": "In 14", "HSE06": "In 14"}, "nuclei,_which_are_any_H_and_the_atoms_with_the_most_spin_or_contact_density": [{"nucleus": "¹¹⁵In of atom 14", "neighbours": "O at 2.07, 2.16, 2.21 and 2.21 Å; nearest metal In at 3.08 Å", "from_the_defect_Å": 1.99, "in_the_perfect_film": "O at 2.06, 2.07, 2.14, 2.14 and 2.26 Å; nearest metal Ga at 3.14 Å", "moved_from_there_Å": 0.09, "spin_in_s,_p_and_d": {"r²SCAN": "0.139 0.092 0.005", "LAK": "0.152 0.103 0.001", "HSE06": "0.163 0.093 0.007"}, "isotropic_coupling_MHz": {"r²SCAN": 4374, "LAK": 4574, "HSE06": 4599}, "principal_values_MHz": {"r²SCAN": [4278, 4282, 4562], "LAK": [4467, 4473, 4783], "HSE06": [4497, 4502, 4799]}}, {"nucleus": "¹⁷O of atom 75", "neighbours_(and_how_many_O_each_metal_has)": "Zn at 1.99 Å (5 O), In at 2.03 Å (5 O), In at 2.05 Å (5 O)", "from_the_defect_Å": 1.57, "in_the_perfect_film": "Zn at 1.96 Å (4 O), In at 2.10 Å (6 O), In at 2.11 Å (6 O), Zn at 2.25 Å (5 O)", "moved_from_there_Å": 1.43, "spin_in_s,_p_and_d": {"r²SCAN": "0.007 0.058 0.000", "LAK": "0.007 0.062 0.000", "HSE06": "0.007 0.053 0.000"}, "isotropic_coupling_MHz": {"r²SCAN": -57.7, "LAK": -59.5, "HSE06": -59.4}, "principal_values_MHz": {"r²SCAN": [-46.4, -46.6, -80.2], "LAK": [-48.4, -48.6, -81.4], "HSE06": [-48.2, -48.6, -81.5]}}, {"nucleus": "¹⁷O of atom 155", "neighbours_(and_how_many_O_each_metal_has)": "Ga at 1.84 Å (4 O), In at 2.17 Å (6 O), In at 2.21 Å (4 O)", "from_the_defect_Å": 2.61, "in_the_perfect_film": "Ga at 1.87 Å (5 O), Ga at 2.12 Å (5 O), In at 2.15 Å (6 O), In at 2.26 Å (5 O)", "moved_from_there_Å": 0.24, "spin_in_s,_p_and_d": {"r²SCAN": "0.006 0.049 0.000", "LAK": "0.006 0.052 0.000", "HSE06": "0.007 0.050 0.000"}, "isotropic_coupling_MHz": {"r²SCAN": -54.8, "LAK": -56.3, "HSE06": -57.5}, "principal_values_MHz": {"r²SCAN": [-45.0, -45.2, -74.2], "LAK": [-46.7, -47.0, -75.3], "HSE06": [-47.4, -47.6, -77.5]}}, {"nucleus": "¹¹⁵In of atom 0", "neighbours": "O at 2.05, 2.15, 2.16, 2.21 and 2.39 Å; nearest metal Zn at 2.93 Å", "from_the_defect_Å": 2.14, "in_the_perfect_film": "O at 2.11, 2.15, 2.19, 2.20, 2.23 and 2.40 Å; nearest metal Zn at 2.97 Å", "moved_from_there_Å": 0.19, "spin_in_s,_p_and_d": {"r²SCAN": "0.012 0.014 0.009", "LAK": "0.010 0.014 0.009", "HSE06": "0.015 0.015 0.009"}, "isotropic_coupling_MHz": {"r²SCAN": 369, "LAK": 298, "HSE06": 392}, "principal_values_MHz": {"r²SCAN": [343, 346, 417], "LAK": [270, 272, 352], "HSE06": [364, 366, 445]}}, {"nucleus": "¹¹⁵In of atom 21", "neighbours": "O at 2.13, 2.16, 2.17, 2.17, 2.18 and 2.20 Å; nearest metal In at 3.09 Å", "from_the_defect_Å": 4.69, "in_the_perfect_film": "O at 2.12, 2.15, 2.16, 2.16, 2.20 and 2.21 Å; nearest metal Ga at 3.04 Å", "moved_from_there_Å": 0.09, "spin_in_s,_p_and_d": {"r²SCAN": "0.003 0.002 0.001", "LAK": "0.003 0.002 0.001", "HSE06": "0.003 0.002 0.001"}, "isotropic_coupling_MHz": {"r²SCAN": 102, "LAK": 84, "HSE06": 93}, "principal_values_MHz": {"r²SCAN": [98, 99, 107], "LAK": [80, 81, 90], "HSE06": [89, 90, 99]}}, {"nucleus": "¹¹⁵In of atom 10", "neighbours": "O at 2.14, 2.17, 2.18, 2.22, 2.28 and 2.36 Å; nearest metal Zn at 3.12 Å", "from_the_defect_Å": 5.7, "in_the_perfect_film": "O at 2.13, 2.15, 2.17, 2.22, 2.30 and 2.40 Å; nearest metal Zn at 3.12 Å", "moved_from_there_Å": 0.05, "spin_in_s,_p_and_d": {"r²SCAN": "0.003 0.002 0.001", "LAK": "0.002 0.002 0.001", "HSE06": "0.003 0.002 0.001"}, "isotropic_coupling_MHz": {"r²SCAN": 89.2, "LAK": 69.6, "HSE06": 72.8}, "principal_values_MHz": {"r²SCAN": [86.1, 86.4, 95.0], "LAK": [66.4, 66.6, 75.6], "HSE06": [69.7, 69.9, 78.8]}}], "ESR_pattern's_standard_deviation_mT": {"whole": {"r²SCAN": 450.9, "LAK": 470.8, "HSE06": 474.1}, "without_the_nucleus_that_adds_most": {"r²SCAN": 41.1, "LAK": 33.1, "HSE06": 42.5}}, "run_times": ["r²SCAN single point with spin, and hyperfine couplings, in VASP (167 atoms): 1,532 s on 16 vCPUs (Intel Xeon).", "LAK single point with spin, and hyperfine couplings, in VASP (167 atoms): 3,413 s on 16 vCPUs (AMD EPYC).", "HSE06 single point with spin, and hyperfine couplings, in VASP (167 atoms): 2,842 s on 32 vCPUs (AMD EPYC)."]}